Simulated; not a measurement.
{"formula": "HfNiGe", "space_group": "Pnma", "property": "band gap", "method": {"name": "HSE06, without phonons or spin–orbit coupling, but for the values that name the coupling", "program": "dft", "known_error": "In our tests HSE06 closed several narrow gaps, of up to 0.3 eV, and an optical one of 0.75 eV. A zero can also be false where the real crystal has a lower symmetry."}, "notes": ["The remaining notes are on the crystal's structure and ground state.", "A real form can lie above another if it is made at high pressure or temperature. DFT can also misrank two forms, as r²SCAN puts rutile above anatase, and hcp Co above bcc."], "values": {"band_gap_eV": 0.0, "band_gap_with_spin_orbit_eV": 0.0}, "structure": {"cell": {"a": 6.49, "b": 3.848, "c": 7.269}, "sites": [["Hf", "4c", 0.0184, 0.25, 0.1902], ["Ni", "4c", 0.1389, 0.25, 0.5622], ["Ge", "4c", 0.2652, 0.25, 0.8851]], "relaxed_in": "r²SCAN", "starting_structure": "a calculated one from the Materials Project"}, "ground_state": {"method": "r²SCAN", "program": "dft", "energy_above_hull_meV_per_atom": 37, "band_gap_eV": 0.0, "band_gap_with_spin_orbit_eV": 0.0, "magnetic_order": "none"}, "notes_on_the_results": {"notes": ["The valence and conduction bands overlap, by at least 0.33 eV.", "When HSE06 is made self-consistent with spin–orbit coupling, any gap is still under 0.05 eV.", "The remaining notes are on the crystal's structure and ground state.", "The crystal lies 37 meV per atom above another structure of this formula, one built by analogy with a form of HfNiSn, in space group F-43m."]}, "run_times": {"this_property": ["HSE06 single point with band energies (12 atoms, 108 k-points, bands at 10 k-points): 49 s on 16 vCPUs (AMD EPYC).", "HSE06+SOC single point with band energies (12 atoms, 108 k-points, bands at 3 k-points): 4.7 min on 32 vCPUs (AMD EPYC).", "Together these used 2.7 vCPU-hours."]}}